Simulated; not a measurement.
{"property": "migration barrier, by several methods", "host": "In2O3", "host_structure": "bixbyite", "defect": "interstitial H", "charge": 1, "unpaired_electrons": 0, "definition": "The highest point of the lowest path that was found on which the guest can travel without end in at least one direction, counted from the defect's lowest form (a form is a relaxed local minimum), at a fixed charge and spin. As for diffusion in equilibrium, the path needn't pass through that form, though a guest that starts there has to get out of it first. The guest may take a host atom's site while that atom stays beside it (within 3.3 Å for the lowest form, unless the path has a lower one, and about 4.7 Å on the way, or 0.3 Å more in the larger cell). It leaves out the energy to form the defect, and any trapping at others. That path is r²SCAN's, for travel in all three dimensions. A rough first look in r²SCAN tried the charges +1 and −1, and set aside −1, for which it had no lowest form that held its carriers. This one was taken as the only one left. It needn't be the stable one at a given Fermi level.", "in_every_method": "The structures are r²SCAN's, in fixed supercells on the host's r²SCAN lattice, and the other methods' values are at those. A method shares the doubts of those that it builds on. There is no zero-point, thermal or spin–orbit term, and the two functionals have no added dispersion term. The values are for supercells with no spin polarisation, and a state with opposite moments on two parts of the defect can be lower. A charged cell has a uniform background, and no correction, which would nearly cancel in a barrier.", "check_against_measurements": "The only measured barriers of interstitials in oxides were of H, Li and He in TiO₂, SnO₂ and In₂O₃. The methods agreed far better with each other than with those. The search can miss a lower form or path, which no later method would mend, and a measured barrier can include trapping or be along a harder direction.", "methods": [{"method": "r²SCAN", "program": "dft", "how": "Plane-wave PAW DFT, on the host's r²SCAN lattice, with the supercell fixed and all atoms free. Forms were relaxed from many starts and joined by climbing-image elastic bands, in r²SCAN at 420 eV, in 80 sites with one mean-value k-point. The search then went on from its low forms and hops in 320 sites with one mean-value k-point. In all it took 97 relaxations and 63 bands in r²SCAN. r²SCAN's barrier is from single points on the deciding structures, at 520 eV with 2×2×2 k-points. Those runs were made earlier, and aren't among the times below.", "known_error": "It missed 5 measured barriers in oxides by 0.42 eV on average (at worst 1.16 too low).", "barrier_eV": 0.81}, {"method": "HSE06", "program": "dft", "how": "r²SCAN's value, plus the change from r²SCAN to HSE06 in self-consistent single points, in 80 sites at 520 eV with one mean-value k-point.", "known_error": "It missed 5 measured barriers in oxides by 0.44 eV on average (at worst 1.17 too low).", "barrier_eV": 0.82}, {"method": "RPA+ on r²SCAN's orbitals", "program": "dft", "how": "r²SCAN's value, plus the change from r²SCAN to exact exchange with random-phase correlation and a local short-range correction, evaluated once on r²SCAN's orbitals. That is for the whole cell of 80 sites at 500 eV, without the cores' correlation, at the one k-point (½, ½, 0).", "known_error": "It missed 5 measured barriers in oxides by 0.47 eV on average (at worst 1.16 too low). Another k-point moved its change by up to 0.24 eV in a test with a small gap, and by 0.03 or less in four others.", "barrier_eV": 0.89, "each_run_with_its_scf": ["19.5 minutes on 32 vCPUs, with 20 GiB", "44.6 minutes on 32 vCPUs, with 20 GiB"]}, {"method": "RPA+ on HSE06's orbitals", "program": "dft", "how": "HSE06's value, plus the change from HSE06 to exact exchange with random-phase correlation and a local short-range correction, evaluated once on HSE06's orbitals. That is for the whole cell of 80 sites at 500 eV, without the cores' correlation, at the one k-point (½, ½, 0).", "known_error": "It missed 5 measured barriers in oxides by 0.47 eV on average (at worst 1.16 too low). Other k-points moved its change by up to 0.05 eV in five hops in Si and Ge.", "barrier_eV": 0.88, "each_run_with_its_scf": ["71.3 minutes on 32 vCPUs, with 26 GiB", "48.6 minutes on 32 vCPUs, with 26 GiB"]}, {"method": "CCSD(T) embedded in RPA+", "program": "dft", "how": "The value in RPA+ on HSE06's orbitals, plus the change when coupled cluster with singles, doubles and perturbative triples replaces it for 64 electrons on and around 1 H, 3 O and 4 In, in the same cell and at the same k-point. It keeps about 8 to 11 virtual natural orbitals for each occupied one, with an MP2 correction for more. The rest of the crystal stays in RPA+.", "known_error": "It missed 5 measured barriers in oxides by 0.46 eV on average (at worst 1.13 too low). A larger region or more virtual orbitals moved it by up to 0.03 eV in five simple closed-shell hops.", "barrier_eV": 0.87, "each_run_with_its_scf_and_rpa": ["62.1 minutes on 32 vCPUs, with 40 GiB", "64.5 minutes on 32 vCPUs, with 41 GiB"]}], "warnings_in_those_runs": {"correlation_precision": "With these settings, the correlated method runs partly below double precision."}, "structures": {"about": "r²SCAN's places in the smaller cell, in Å, of the atoms near the change, at the minimum and then at the saddle, where like atoms are paired by nearness. The saddle needn't lie beside the minimum, so the arrows needn't show a single hop, and an atom's periodic image may be nearer to the guest than the place that is shown. A star marks CCSD(T)'s region.", "unit_cell_ang": [[10.157, 0.0, 0.0], [0.0, 10.157, 0.0], [0.0, 0.0, 10.157]], "supercell_ang": [[0.0, 10.157, 0.0], [10.157, 0.0, 0.0], [0.0, 0.0, -10.157]], "atoms": ["H* 0.00 0.00 0.00 → 0.34 -0.34 -0.53", "O* 1.60 -1.74 -1.00 → 1.19 -1.23 -0.76", "O* -0.61 0.39 -0.67 → -0.62 0.43 -0.76", "O* 1.12 0.56 1.28 → 1.16 0.63 1.41", "In* 0.19 -0.86 -2.41 → 0.07 -0.88 -2.56", "In* 2.75 -0.79 0.54 → 2.74 -0.72 0.61", "In* 0.19 -2.99 0.21 → 0.16 -2.93 0.21", "In* 2.39 -3.33 -2.34 → 2.45 -3.45 -2.47", "In 0.23 2.25 0.25 → 0.21 2.15 0.25", "O -1.22 -1.75 1.41 → -1.25 -1.75 1.42", "O -1.17 -2.20 -1.37 → -1.20 -2.21 -1.41", "In -2.43 -0.87 -0.10 → -2.37 -0.81 -0.12", "O 1.53 -2.19 1.77 → 1.54 -2.19 1.77", "O 1.15 -4.53 -0.92 → 1.20 -4.37 -0.97", "O 1.18 -2.14 -3.79 → 1.21 -2.19 -3.75", "In 0.20 -0.79 2.78 → 0.19 -0.77 2.77", "O 3.88 0.19 -0.99 → 3.86 0.17 -0.98", "O 1.52 0.63 -3.29 → 1.49 0.62 -3.32"]}, "run_times": ["r²SCAN single point, in the DFT code, 2 runs (81 atoms): 9 to 11 s each on 16 vCPUs (AMD EPYC, Intel Xeon).", "HSE06 single point, in the DFT code, 2 runs (81 atoms): 44 to 57 s each on 16 vCPUs (AMD EPYC, Intel Xeon).", "RPA+ single point, in the DFT code, 4 runs (81 atoms): 1,171 to 4,283 s each on 32 vCPUs (Intel Xeon).", "CCSD(T) within RPA+ single point on HSE06's orbitals, in the DFT code, 2 runs (81 atoms): 3,731 to 3,874 s each on 32 vCPUs (AMD EPYC)."]}